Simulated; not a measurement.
{"formula": "Ni3Cu", "space_group": "R-3m", "property": "orbital make-up of the electronic states", "method": {"name": "r²SCAN, with Löwdin's projections of the states", "program": "our DFT code", "known_error": "In our tests on 61 crystals, our DFT code and VASP agreed within 0.05 eV on a centre and 1 point on a share nine times in ten, but another choice of orbitals often changes a share by 10 to 60% of itself, and typically moves a centre by 0.1 eV, or by 0.3 for an early metal's d and 0.7 for a metal's p."}, "notes": ["Our DFT code projects the states on free atoms' orbitals, made orthogonal by Löwdin's method, and our own script averages over energy, so counts and shares are approximate.", "A shell's centre is the mean energy of the middle 80% of its filled states, over all its element's atoms, and its marks are the means around their 10% and 90% points. Its count includes its share of the bonds, so a formally empty shell has one too.", "Energies are from the Fermi level, and states are counted down to −12 eV. A shell may have gaps between its marks, so its centre is a mean and needn't be a level. Weight in a distant band can pull a mark far out, and the centre too.", "Densities of states are of both spins, and are converged to about 5%, except beside narrow peaks and in dips. Those at the Fermi level are averaged over about 0.1 eV, so beside a steep edge they take in its tail.", "The rest of the states lies in shells that aren't named, such as most elements' outer s, or in no orbital, as between the atoms. Most metals' empty p shells aren't projected on, so their neighbours' counts and shares take in part of that weight.", "The remaining notes are on the crystal's structure and ground state.", "r²SCAN can give a metal moments that are too large, or that the real one lacks, and can choose the wrong order."], "caution": "The crystal's structure or ground state is in some doubt; see the notes after the results.", "values": {"filled_shells": {"Ni 3d": {"electrons_per_atom": 8.8, "centre_eV": -2.27, "lower_mark_eV": -4.3, "upper_mark_eV": -0.7}, "Cu 3d": {"electrons_per_atom": 9.8, "centre_eV": -3.07, "lower_mark_eV": -4.7, "upper_mark_eV": -1.5}}, "states_at_the_fermi_level_per_eV_per_atom": 1.02, "mean_states_per_eV_per_atom_in_ranges_from_the_fermi_level": {"−1.5 to 0 eV": 1.64, "−0.3 to 0 eV": 0.88, "0 to 0.3 eV": 1.18, "0 to 1.5 eV": 0.56}, "shares_at_the_fermi_level_percent": {"Ni 3d": 87, "Cu 3d": 4, "the rest": 9}, "states_at_the_fermi_level_per_eV_per_atom_of_its_element": {"Ni 3d": 1.17, "Cu 3d": 0.17}}, "structure": {"cell": {"a": 2.472, "c": 24.301}, "sites": [["Ni", "3a", 0, 0, 0], ["Ni", "6c", 0, 0, 0.2516], ["Cu", "3b", 0, 0, 0.5]], "relaxed_in": "r²SCAN", "starting_structure": "a calculated one from the Alexandria database"}, "ground_state": {"method": "r²SCAN", "program": "our DFT code", "energy_above_hull_meV_per_atom": 26, "magnetic_order": "ferromagnetic", "kind_of_order_is_decided_in_this_method": false}, "notes_on_the_results": {"notes": ["Within 1.5 eV of the Fermi level the density of states, per eV and atom and averaged over about 0.1 eV, is highest (2.78) at −1.10 eV. Within 1.5 eV of the Fermi level it is lowest (0.29) at the upper end of that range.", "The remaining notes are on the crystal's structure and ground state.", "The magnetic order is undecided, since the lowest states are too close to rank with confidence."]}, "run_times": {"this_property": ["Our DFT code, r²SCAN single point with density of states (4 atoms, 16×16×16 k-mesh, 31×31×31 k-mesh for the density of states, spin-polarised): 47 s on 16 vCPUs (AMD EPYC)."]}}